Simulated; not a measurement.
{"formula": "Cu2Zn3(AsO4)4", "space_group": "P1", "property": "spin–orbit splittings at the band edges", "method": {"name": "r²SCAN with spin–orbit coupling", "program": "dft", "known_error": "In our tests on 11 semiconductors with no atom heavier than tellurium, r²SCAN's split-off energies were typically 5% under the measured ones (in Carrier and Wei, arXiv:cond-mat/0403409), while its gaps are usually too narrow, and its spin splittings have had only one test against measurement (Sakano et al., arXiv:1205.3005)."}, "notes": ["The bands, and so the gap, were made self-consistent with spin–orbit coupling, with no atom moved.", "Coordinates of k are in the reciprocal axes of the conventional cell.", "The remaining notes are on the crystal's structure and ground state.", "The gap of an oxide of Zn, Cd, In or tetravalent Sn in r²SCAN is often half the real one."], "caution": "The crystal's structure or ground state is in some doubt; see the notes after the results.", "values": {"r²SCAN_gap_without_the_coupling_eV": 0.89, "r²SCAN_gap_with_the_coupling_eV": 0.89, "valence_top_at": "near k = (−0.21, 0.29, 0.25)", "conduction_bottom_at": "near k = (0.48, 0.27, −0.02)", "valence_spin_splitting_meV": 7, "conduction_spin_splitting_meV": 1}, "structure": {"cell": {"a": 5.305, "b": 6.887, "c": 9.246, "alpha": 81.32, "beta": 79.68, "gamma": 69.6}, "sites": [["Cu", "1a", 0, 0, 0], ["Cu", "1a", 0.5194, -0.0023, 0.5129], ["Zn", "1a", 0.3638, 0.35, 0.8597], ["Zn", "1a", 0.6333, 0.6845, 0.1657], ["Zn", "1a", 0.903, 0.3098, 0.3748], ["As", "1a", 0.076, 0.7764, 0.3211], ["As", "1a", 0.4952, 0.2261, 0.1888], ["As", "1a", 0.5462, 0.783, 0.8317], ["As", "1a", 0.9852, 0.2222, 0.6898], ["O", "1a", 0.1451, 0.3842, 0.7069], ["O", "1a", 0.2003, 0.9958, 0.6166], ["O", "1a", 0.2041, 0.8558, 0.1428], ["O", "1a", 0.2671, 0.3488, 0.0769], ["O", "1a", 0.3784, 0.6871, 0.3775], ["O", "1a", 0.3238, 0.1682, 0.358], ["O", "1a", 0.3104, 0.0201, 0.8887], ["O", "1a", 0.3743, 0.63, 0.8196], ["O", "1a", 0.7015, 0.3597, 0.2039], ["O", "1a", 0.6935, 0.99, 0.1273], ["O", "1a", 0.7052, 0.8612, 0.6652], ["O", "1a", 0.7473, 0.3276, 0.5777], ["O", "1a", 0.7704, 0.6897, 0.9526], ["O", "1a", 0.7965, 0.1612, 0.854], ["O", "1a", 0.8488, -0.0069, 0.3978], ["O", "1a", 0.9184, 0.6073, 0.3087]], "relaxed_in": "r²SCAN", "starting_structure": "a calculated one from the Materials Project"}, "ground_state": {"method": "r²SCAN", "program": "dft", "energy_above_hull_meV_per_atom": 90, "magnetic_order": "none"}, "notes_on_the_results": {"notes": ["Without the coupling, neither edge is a threefold level that lies clear of the other bands, so no split-off energy is given.", "Spins at the valence edge: the band's two branches lie 6.6 meV apart. The edge is a valley away from the k-points at which time reversal makes them meet, so it has no linear coefficient.", "Spins at the conduction edge: the band's two branches lie within 1 meV of each other. The edge is a valley away from the k-points at which time reversal makes them meet, so it has no linear coefficient.", "The remaining notes are on the crystal's structure and ground state.", "The crystal's relaxation moved far from the starting structure."]}, "run_times": {"this_property": ["r²SCAN+SOC single point with band energies (25 atoms, 60 k-points, with a search for the band edges over many further k-points): 2.2 min on 16 vCPUs (Intel Xeon)."]}}